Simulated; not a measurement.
{"formula": "K4Mg3Cl10", "space_group": "I4/mmm", "property": "band gap", "method": {"name": "HSE06, without phonons or spin–orbit coupling, but for the values that name the coupling", "program": "dft"}, "notes": ["Coordinates of k are in the reciprocal axes of the conventional cell."], "values": {"band_gap_eV": 6.12, "gap_type": "indirect", "valence_top_at": "zone-boundary point k = (0.5, 0.5, 0)", "conduction_bottom_at": "Γ", "least_direct_gap_eV": 6.53, "least_direct_gap_at": "Γ", "band_gap_with_spin_orbit_eV": 6.11}, "structure": {"cell": {"a": 4.926, "c": 35.095}, "sites": [["K", "4e", 0, 0, 0.2992], ["K", "4e", 0, 0, 0.4312], ["Mg", "2a", 0, 0, 0], ["Mg", "4e", 0, 0, 0.1423], ["Cl", "4c", 0, 0.5, 0], ["Cl", "4e", 0, 0, 0.0704], ["Cl", "4e", 0, 0, 0.212], ["Cl", "8g", 0, 0.5, 0.1392]], "relaxed_in": "r²SCAN+rVV10", "starting_structure": "a calculated one from the Alexandria database"}, "ground_state": {"method": "r²SCAN+rVV10", "program": "dft", "energy_above_hull_meV_per_atom": 18, "band_gap_eV": 5.52, "magnetic_order": "none"}, "notes_on_the_results": {"notes": ["The gap with spin–orbit coupling is HSE06's, less the 0.01 eV that the coupling takes from the gap in r²SCAN on this structure."], "on_the_method": {"known_error": "In our tests on 19 halides to which it gave over 6 eV, HSE06 was 2 eV narrower than the measured gap on average."}}, "run_times": {"this_property": ["HSE06 single point with band energies (17 atoms, 25 k-points, bands at 4 k-points): 17 s on 16 vCPUs (AMD EPYC).", "r²SCAN single point, 2 runs (17 atoms): 8 s (25 k-points) and 11 s (128 k-points) on 4 vCPUs (AMD EPYC).", "r²SCAN single point with band energies (17 atoms, 25 k-points, bands at 31 k-points): 8 s on 16 vCPUs (AMD EPYC).", "r²SCAN single point with band energies (17 atoms, 25 k-points, bands at 11 k-points): 13 s on 4 vCPUs (AMD EPYC).", "r²SCAN+SOC single point with band energies (17 atoms, 25 k-points, with a search for the band edges over many further k-points): 12 s on 16 vCPUs (AMD EPYC).", "Together these used 12 vCPU-minutes.", "Of these, the runs added for a study of the band edges with spin–orbit coupling (methods run: r²SCAN, r²SCAN+SOC) used 7.5 vCPU-minutes.", "A calculation may also rest on runs that weren't added for it."]}}